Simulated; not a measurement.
{"formula": "AlTiO3", "space_group": "P1", "property": "surface energy and band edges", "of": {"face": "(1 0 0)", "terminations": ["O, with Al at 0.39 Å beneath it as cut", "O, with Al at 0.44 Å beneath it as cut"]}, "method": {"name": "r²SCAN+U (U = 1.4 eV on Ti) on a slab", "program": "dft"}, "notes": ["The cut breaks 17.0 Al–O (1.85 to 2.02 Å) and 8.5 Ti–O (2.13 to 2.16 Å) bonds per nm², for the two new faces together.", "The slab's two sides differ, so its energy and stress are their means, and any pair of numbers is in the order of the terminations.", "With a U, the d or f electrons at a face may have several states, and no other was sought.", "The slab is bare and stoichiometric. A learned potential (PET-OMat) chose its cut.", "The remaining notes are on the crystal's structure and ground state.", "The crystal's structure is within 0.1 Å of space group P-1.", "r²SCAN+U can choose the wrong magnetic order, or give one to a crystal that really has none.", "A U can give moments to a compound with one d electron that really has none, as it does the metal SrVO₃, and VO₂, whose ions really pair.", "With a U, an order of the d orbitals can distort a crystal far more than it really does."], "caution": "Some of these results are doubtful; see the notes after them.", "values": {"mean_surface_energy_J_per_m2": null, "ionisation_energy_eV": null, "electron_affinity_eV": null}, "structure": {"cell": {"a": 4.926, "b": 4.933, "c": 5.328, "alpha": 63.46, "beta": 63.83, "gamma": 60.2}, "sites": [["Al", "1a", 0, 0, 0], ["Al", "1a", 0.3038, 0.3044, 0.0909], ["Ti", "1a", 0.5147, 0.5011, 0.4851], ["Ti", "1a", 0.7854, 0.8113, 0.6061], ["O", "1a", 0.1069, 0.7061, 0.8117], ["O", "1a", 0.2078, 0.5893, 0.2889], ["O", "1a", 0.3817, 0.0916, 0.8098], ["O", "1a", 0.6009, 0.9258, 0.2712], ["O", "1a", 0.7113, 0.3762, 0.8073], ["O", "1a", 0.9366, 0.199, 0.2771]], "relaxed_in": "r²SCAN+U (U = 1.4 eV on Ti)", "starting_structure": "a calculated one from the Alexandria database", "slab": {"atoms": 100, "thickness_A": 20.5, "surface_cell": {"a": 4.93, "b": 9.53, "gamma": 91.0}}}, "ground_state": {"method": "r²SCAN+U", "program": "dft", "energy_above_hull_meV_per_atom": 33, "magnetic_order": "antiferromagnetic"}, "notes_on_the_results": {"notes": ["Those differ slightly, which adds to the error of any difference between the runs, and can by itself fail a check.", "As cut, the slab has an electric field inside, from a polar cut or from charge that passes between its sides, and it wasn't relaxed. Another termination of this face needn't have one. Such a field tilts a slab's levels, and makes its energy depend on its thickness. So its figures are unreliable, and none is given as a value.", "The remaining notes are on the crystal's structure and ground state.", "The crystal's relaxation began in space group R-3 with 10 atoms in the primitive cell, and didn't keep that symmetry."], "on_the_method": {"known_error": "None applies, since it gives no value."}}, "run_times": {"this_property": ["The learned potential PET-OMat, first guess at the structure, which DFT may not use (20 atoms): 10 s on 4 vCPUs (AMD EPYC).", "The learned potential PET-OMat, screening and relaxations of candidate slabs, 6 runs: from 57 s (at most 96 atoms, 1 face) to 7.6 min (at most 200 atoms, 6 faces) on 16 vCPUs (AMD EPYC), summing to 16 min.", "r²SCAN+U single point, 23 runs (spin-polarised): from 12 s (20 atoms, 63 k-points) to 19 min (100 atoms, 66 k-points, cell with vacuum) on 16 vCPUs, summing to 1.9 h.", "r²SCAN+U single point (100 atoms, 64 k-points, spin-polarised, cell with vacuum): 38 min on 32 vCPUs (AMD EPYC).", "r²SCAN+U relaxation in a fixed cell, 3 runs (spin-polarised): from 31 s (20 atoms, 90 k-points, 6 steps) to 3.1 min (100 atoms, 8 k-points, cell with vacuum, 7 steps) on 16 vCPUs (AMD EPYC), summing to 4.9 min.", "r²SCAN+U single point with band energies, 2 runs (spin-polarised): 11 s (20 atoms, 48 k-points, bands at 1 k-point) and 5.1 min (100 atoms, 24 k-points, bands at 29 k-points, cell with vacuum) on 16 vCPUs (AMD EPYC).", "HSE06 single point with band energies (20 atoms, 48 k-points, bands at 2 k-points, spin-polarised): 1.8 min on 16 vCPUs (AMD EPYC).", "HSE06 single point (60 atoms, 8 k-points, spin-polarised, cell with vacuum): 97 min on 16 vCPUs (AMD EPYC).", "r²SCAN+U single point, with its SCF unconverged (100 atoms, 15 k-points, spin-polarised, cell with vacuum): 44 min on 16 vCPUs (AMD EPYC).", "r²SCAN+U single point, 2 runs (100 atoms, spin-polarised, cell with vacuum): 41 min (66 k-points) and 2.3 h (15 k-points) on 32 vCPUs.", "Together these used 191 vCPU-hours.", "These runs were for 7 cuts of its faces together."]}}